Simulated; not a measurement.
{"formula": "TlYGeSe3", "space_group": "P2_1/m", "property": "relaxed structure and formation energy", "method": {"name": "r²SCAN+rVV10", "program": "our DFT code"}, "notes": ["A learned potential took the relaxation's first steps, and DFT finished it. No distortion of lower symmetry was looked for, except any that an order of spins or orbitals brings, so the crystal may be unstable against one.", "The values with spin–orbit coupling rest on a further run, with no atom moved. All the others leave it out. In our tests on six compounds, our DFT code and VASP differed by 0.01 eV per atom on average in the coupling's effect on the formation energy.", "The hull is built from a list of measured and predicted phases of these elements, in the same method. Most of those were relaxed by a learned potential and then loosely by DFT, which in a few left the potential's cell as it was.", "In our tests the cohesive energies of 22 transition metals missed by 0.4 eV per atom on average, and a compound carries its elements' errors in proportion.", "Without spin–orbit coupling, which lowers free atoms of Tl, Pb, Bi and Po, the cohesive energy is too high.", "A label such as Se1 counts that element's sites, in the structure's order.", "Our list of phases has no other structure of this formula, so none was compared.", "Without spin–orbit coupling, a narrow gap in r²SCAN+rVV10 of a compound of Sb, Te, Hg or Tl can be too wide as well as too narrow."], "values": {"formation_energy_eV_per_atom": -1.116, "energy_above_hull_meV_per_atom": 36, "cohesive_energy_eV_per_atom": 4.26, "band_gap_eV": 1.08, "gap_is_direct": false, "least_direct_gap_eV": 1.37, "density_g_per_cm3": 5.8, "volume_Å3_per_atom": 28.74, "magnetic_order": "none", "formation_energy_with_spin_orbit_eV_per_atom": -1.09, "band_gap_with_spin_orbit_eV": 1.05, "least_direct_gap_with_spin_orbit_eV": 1.33, "dimensions_of_bonding": 3, "is_polar": false, "nearest_neighbours_Å": {"Ge–Se": 2.47, "Y–Se": 2.82, "Tl–Se": 3.2}, "neighbours": {"Tl": "7 Se at 3.20 to 3.62 Å and 1 Ge at 3.34 Å", "Y": "6 Se at 2.82 to 2.87 Å [YSe₆ octahedron, angles 86 to 96°]", "Ge": "3 Se (1 at 2.47 and 2 at 2.62 Å), 2 Ge at 2.96 Å and 1 Tl at 3.34 Å", "Se1": "1 Ge at 2.47 Å, 2 Y at 2.86 Å and 2 Tl at 3.40 Å", "Se2": "3 Y (1 at 2.82 and 2 at 2.85 Å) and 2 Tl at 3.20 Å", "Se3": "2 Ge at 2.62 Å, 1 Y at 2.87 Å and 3 Tl (1 at 3.38 and 2 at 3.62 Å)"}, "shortest_distances_of_other_pairs_Å": {"Y–Ge": 3.71, "Tl–Y": 3.95, "Tl–Tl": 3.99, "Y–Y": 3.99}, "lowest_mixture_of_other_formulas": [{"formula": "TlYSe2", "space_group": "R-3m", "share_of_atoms": 0.667, "formation_energy_eV_per_atom": -1.608, "structure_is_from": "the Materials Project"}, {"formula": "GeSe", "space_group": "R-3m", "share_of_atoms": 0.333, "formation_energy_eV_per_atom": -0.242, "structure_is_from": "Alexandria"}], "energy_above_that_mixture_meV_per_atom": 36}, "structure": {"cell": {"a": 8.341, "b": 3.988, "c": 10.811, "beta": 106.44}, "sites": [["Tl", "2e", 0.2429, 0.25, 0.2835], ["Y", "2e", 0.6429, 0.25, 0.1567], ["Ge", "2e", 0.1313, 0.25, 0.5571], ["Se", "2e", 0.1015, 0.25, 0.7784], ["Se", "2e", 0.6114, 0.25, 0.8895], ["Se", "2e", 0.6599, 0.25, 0.4255]], "relaxed_in": "r²SCAN+rVV10", "before_relaxation": {"source": "a calculated one from the Open Quantum Materials Database", "space_group": "P2_1/m", "cell": {"a": 8.52, "b": 4.039, "c": 11.014, "beta": 106.77}, "sites": [["Tl", "2e", 0.2369, 0.25, 0.2749], ["Y", "2e", 0.6391, 0.25, 0.1574], ["Ge", "2e", 0.1343, 0.25, 0.5596], ["Se", "2e", 0.1091, 0.25, 0.7809], ["Se", "2e", 0.6116, 0.25, 0.892], ["Se", "2e", 0.6603, 0.25, 0.4239]]}}, "notes_on_the_results": {"notes": ["Through its 7 Se, Tl shares faces with 2 Tl and 1 Y, edges with 2 Tl, 1 Y and 1 Ge, and corners with 8 Y and 6 Ge. Through its 6 Se, Y shares a face with 1 Tl, edges with 1 Tl, 4 Y and 2 Ge, and corners with 8 Tl. Through its 3 Se, Ge shares edges with 1 Tl and 2 Y, and corners with 6 Tl and 2 Ge (Ge–Se–Ge 99°).", "The formation energy is relative to hcp Tl, hcp Y (ferromagnetic in r²SCAN+rVV10, unlike the real metal; the moments lower that metal by about 40 meV per Y atom), diamond Ge and trigonal Se.", "The GeSe in the mixture lies 29 meV per atom below a measured form, which is in space group Pnma (COD 1528768).", "No moments survive from a start with parallel spins.", "The band gap is indirect, from a point near k = (0.5, 0.11, −0.5) to a point near k = (0.17, 0, 0.15). The least direct gap lies at the zone-boundary point k = (0.5, 0, −0.5). Here k is in the reciprocal axes of the conventional cell."], "on_the_method": {"known_error": "On compounds with a large volume per atom in our tests, it missed measured formation enthalpies by 0.06 eV per atom and volumes by 1.7% on average. Its competing phases and elements may have used any of our builds. Put on one zero, their energies agreed within 0.13 meV per atom in nine of ten, but about one magnetic run in fifty ended in another state."}}, "run_times": {"relaxation_and_ground_state": ["The learned potential PET-MAD, first guess at the structure, which DFT may not use (12 atoms): 10 s on 4 vCPUs (Intel Xeon).", "Our DFT code, r²SCAN+rVV10 single point, 2 runs (12 atoms): 13 s (18 k-points) and 14 s (30 k-points, spin-polarised) on 4 vCPUs (Intel Xeon).", "Our DFT code, r²SCAN+rVV10 relaxation, 2 runs (12 atoms): 15 s (30 k-points, 9 steps) and 21 s (120 k-points, 2 steps) on 16 vCPUs (Intel Xeon).", "Our DFT code, r²SCAN+rVV10 single point with band energies, 2 runs (12 atoms, 30 k-points): 10 s (bands at 70 k-points) and 13 s (bands at 54 k-points) on 16 vCPUs (Intel Xeon).", "Our DFT code, r²SCAN+rVV10 single point with band energies (12 atoms, 30 k-points, bands at 9 k-points): 22 s on 4 vCPUs (Intel Xeon).", "Our DFT code, r²SCAN+rVV10+SOC single point with band energies (12 atoms, 18 k-points, bands at 14 k-points): 23 s on 16 vCPUs (Intel Xeon).", "Together these used 26 vCPU-minutes."]}}